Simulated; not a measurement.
{"formula": "K2TlPaSe4", "space_group": "P2/m", "property": "band gap under pressure", "method": {"name": "r²SCAN+rVV10, from cells of slightly less and more volume with the shape and atoms relaxed, at 0 K", "program": "dft", "known_error": "In our tests of r²SCAN on nine mostly stiff crystals without moments, the gap's dE/d ln V was on average 1.0 eV from the measured one and its dE/dP 7 meV per GPa, though a soft crystal's error per GPa can be many times that."}, "notes": ["The slopes leave out spin–orbit coupling, which can change them.", "The remaining notes are on the crystal's structure and ground state.", "Few compounds of Pa have been made, so a missing competing phase is likelier than usual.", "Without spin–orbit coupling, a narrow gap in r²SCAN+rVV10 of a compound of Sb, Te, Hg or Tl can be too wide as well as too narrow.", "With spin–orbit coupling a gap in r²SCAN+rVV10 is usually too narrow, so it needn't be nearer the real one than the gap without."], "values": {"gap_slope_with_pressure_meV_per_GPa": -86.4, "gap_slope_with_log_volume_eV": 2.58, "least_direct_gap_slope_with_log_volume_eV": 2.25, "hydrostatic_bulk_modulus_GPa": 29.9}, "structure": {"cell": {"a": 7.72, "b": 4.312, "c": 7.912, "beta": 108.02}, "sites": [["K", "1a", 0, 0, 0], ["K", "1f", 0, 0.5, 0.5], ["Tl", "1e", 0.5, 0.5, 0], ["Pa", "1g", 0.5, 0, 0.5], ["Se", "2m", 0.2891, 0, 0.7139], ["Se", "2n", 0.2942, 0.5, 0.2931]], "relaxed_in": "r²SCAN+rVV10", "starting_structure": "a calculated one from the Alexandria database"}, "ground_state": {"method": "r²SCAN+rVV10", "program": "dft", "energy_above_hull_meV_per_atom": 15, "band_gap_eV": 0.85, "band_gap_with_spin_orbit_eV": 0.61, "magnetic_order": "none"}, "notes_on_the_results": {"notes": ["With 2% less and more volume (steps of 0.02 in ln V), and the shape and atoms relaxed, the pressure changes by +0.63 and −0.57 GPa, which is a bulk modulus of 29.9 GPa. Each 1% of volume changes a by 0.46%, b by 0.25% and c by 0.31%, and the angles too.", "The r²SCAN+rVV10 gap changes by −52 meV when squeezed and by +51 meV when stretched, so dE/d ln V is 2.58 eV and dE/dP is −86.4 meV per GPa.", "The least direct gap changes by −45 meV when squeezed and by +45 meV when stretched, so its dE/d ln V is 2.25 eV and its dE/dP is −75.4 meV per GPa."]}, "run_times": {"this_property": ["r²SCAN+rVV10 relaxation in a fixed cell, 7 runs (8 atoms, 144 k-points): from 7 s (1 step) to 53 s (4 steps) on 16 vCPUs (Intel Xeon), summing to 2.3 min.", "r²SCAN+rVV10 single point with band energies, 3 runs (8 atoms, bands at 47 k-points): from 9 s to 26 s (both of those: 100 k-points) on 16 vCPUs (Intel Xeon), summing to 45 s.", "Together these used 49 vCPU-minutes."]}}